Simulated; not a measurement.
{"formula": "Zr3N4", "space_group": "I-43d", "property": "vacancy", "of": {"defect": "N vacancy", "charge": 0}, "method": {"name": "r²SCAN supercell, relaxed in a fixed cell", "program": "dft", "known_error": "In 25 pure metals the vacancy's energy was 0.3 eV from the measured one on average and up to 1.1 eV off, and five vacancies other than O's in compounds with a gap were 0.2 to 1.1 eV too low; no alloy or metallic compound was checked, and of magnetic compounds only two oxides, whose O vacancies were 0.3 and 0.9 eV too high."}, "notes": ["It is in a supercell of 112 atoms that repeats every 11.7 Å.", "This functional tends to spread electrons that may really be localised, with a distortion and a deep level, and no starting structure was made to localise a single one.", "Only the neutral defect was calculated, though in a crystal with a gap a charged one may cost less.", "The remaining notes are on the crystal's structure and ground state.", "The measured crystal that matches it was made under high pressure, and may be only metastable at normal pressure.", "A real form can lie above another if it is made at high pressure or temperature. DFT can also misrank two forms, as r²SCAN puts rutile above anatase, and hcp Co above bcc."], "caution": "Some of these results are doubtful; see the notes after them.", "structure": {"cell": {"a": 6.776}, "sites": [["Zr", "12a", 0.375, 0, 0.25], ["N", "16c", 0.0647, 0.0647, 0.0647]], "relaxed_in": "r²SCAN", "starting_structure": "a measured one from the Crystallography Open Database"}, "values": {"formation_energy_with_its_atom_put_in_its_element_eV": 2.65, "the_same_with_no_atom_moved_eV": 3.29, "element_as": "N₂ molecules", "change_of_net_moment_muB": null}, "ground_state": {"method": "r²SCAN", "program": "dft", "energy_above_hull_meV_per_atom": 61, "magnetic_order": "none"}, "notes_on_the_results": {"notes": ["Relaxing moves the nearest atoms: 6 Zr by 0.07 Å outwards.", "It has no moment in this cell, where both spins share an odd number of electrons equally, though a lone vacancy would have at least one unpaired. The crystal's gap in r²SCAN is 1.01 eV, and the vacancy leaves 2.0 electrons in it, about 0.3 eV above the valence band, and 1.0 electrons in the conduction band or near it. Electrons or holes crowd the band of so small a cell, and an estimate of that, 0.27 eV, has been taken off the energy. Even so, the vacancy's energy can lie 0.5 eV from a lone one's.", "A learned potential (PET-OMat) gave DFT its first guess, and found no other low minimum by pushing the atoms around this vacancy.", "The crystal lies above a mixture that has elemental N, so N's chemical potential in it may be above the element's, which would raise the energy by as much.", "The remaining notes are on the crystal's structure and ground state.", "The crystal lies 61 meV per atom above another structure of this formula, one from the Materials Project in space group Pnma.", "At its size, the gap in r²SCAN is typically 20 to 40% too narrow, by our tests, and can be under half the real one."]}, "run_times": {"this_property": ["The learned potential PET-OMat, relaxations of a supercell with a vacancy (111 atoms, 1 defect position): 33 s on 16 vCPUs (Intel Xeon).", "r²SCAN relaxation in a fixed cell, 2 runs (2×2×2 k-mesh): 26 s (112 atoms, 4 steps) and 30 s (111 atoms, 5 steps) on 16 vCPUs (AMD EPYC).", "r²SCAN single point, 4 runs (111 atoms): from 24 s (2×2×2 k-mesh) to 1.8 min (2×2×2 k-mesh, spin-polarised) on 16 vCPUs (AMD EPYC), summing to 3.8 min.", "r²SCAN single point (14 atoms, 6×6×6 k-mesh): 8 s on 4 vCPUs (AMD EPYC).", "r²SCAN single point (14 atoms, 4×4×4 k-mesh): 8 s on 4 vCPUs (AMD EPYC).", "Together these used 85 vCPU-minutes.", "Its runs, timed or not, include those on the perfect crystal, but not any shared ones behind its element's energy."]}}